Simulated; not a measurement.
{"formula": "CdZn3O4", "space_group": "P3m1", "property": "Raman spectrum", "method": {"name": "harmonic modes at Γ, from force constants, Born charges and Raman tensors by perturbation theory in r²SCAN, with Placzek's formula for a powder's areas at 532 nm and 300 K, off resonance", "program": "The DFT code, with our own scripts for the modes, their symmetries and their areas", "known_error": "In our tests on 40 insulators, half of 110 measured Raman lines were met within 1.4%, and nine in ten within 7%."}, "notes": ["Strongest means of largest area. Widths aren't calculated, and a narrow line may stand taller.", "Only a few kinds of bond are examined in naming a mode's motion, so it may also stretch others.", "Polar modes are given at their transverse frequencies, with only the Raman area that is scattered within about 15 cm⁻¹ of those. Their longitudinal and oblique waves scatter at other frequencies, and are left out of the lines, the total and the shares.", "Stability away from Γ wasn't calculated.", "The remaining notes are on the crystal's structure and ground state.", "The gap of an oxide of Zn, Cd, In or tetravalent Sn in r²SCAN is often half the real one."], "caution": "Some of these results are doubtful; see the notes after them.", "structure": {"cell": {"a": 3.299, "c": 10.877}, "sites": [["Cd", "1a", 0, 0, 0], ["Zn", "1a", 0, 0, 0.4951], ["Zn", "1b", "1/3", "2/3", 0.2587], ["Zn", "1b", "1/3", "2/3", 0.7311], ["O", "1a", 0, 0, 0.2029], ["O", "1a", 0, 0, 0.6755], ["O", "1b", "1/3", "2/3", 0.4393], ["O", "1b", "1/3", "2/3", 0.9098]], "relaxed_in": "r²SCAN", "starting_structure": "a calculated one from the Materials Project"}, "values": {"lines_allowed_by_symmetry": 14, "strongest_line_cm-1": null, "strongest_line_percent_of_area": null, "strongest_line_efficiency_1e-9_per_cm_per_sr": null, "total_efficiency_1e-9_per_cm_per_sr": null, "lines": [{"frequency_cm-1": 44, "symmetry": "E", "area_percent_of_strongest": null, "kinetic_energy_and_motion": "Cd 50%, Zn 36%"}, {"frequency_cm-1": 65, "symmetry": "E", "area_percent_of_strongest": null, "kinetic_energy_and_motion": "Zn 77%, O 16%"}, {"frequency_cm-1": 86, "symmetry": "E", "area_percent_of_strongest": null, "kinetic_energy_and_motion": "Zn 85%"}, {"frequency_cm-1": 161, "symmetry": "A1", "area_percent_of_strongest": null, "kinetic_energy_and_motion": "Cd 49%, Zn 41%"}, {"frequency_cm-1": 184, "symmetry": "A1", "area_percent_of_strongest": null, "kinetic_energy_and_motion": "Zn 85%"}, {"frequency_cm-1": 249, "symmetry": "A1", "area_percent_of_strongest": null, "kinetic_energy_and_motion": "Zn 85%"}, {"frequency_cm-1": 360, "symmetry": "E", "area_percent_of_strongest": null, "kinetic_energy_and_motion": "O 81%, Zn 19%; stretches Zn–O"}, {"frequency_cm-1": 374, "symmetry": "E", "area_percent_of_strongest": null, "kinetic_energy_and_motion": "O 83%, Zn 16%; stretches Zn–O"}, {"frequency_cm-1": 385, "symmetry": "A1", "area_percent_of_strongest": null, "kinetic_energy_and_motion": "O 82%; stretches Zn–O"}, {"frequency_cm-1": 386, "symmetry": "E", "area_percent_of_strongest": null, "kinetic_energy_and_motion": "O 86%; stretches Zn–O"}, {"frequency_cm-1": 404, "symmetry": "E", "area_percent_of_strongest": null, "kinetic_energy_and_motion": "O 89%"}, {"frequency_cm-1": 516, "symmetry": "A1", "area_percent_of_strongest": null, "kinetic_energy_and_motion": "O 92%"}, {"frequency_cm-1": 552, "symmetry": "A1", "area_percent_of_strongest": null, "kinetic_energy_and_motion": "O 92%; stretches Zn–O"}, {"frequency_cm-1": 578, "symmetry": "A1", "area_percent_of_strongest": null, "kinetic_energy_and_motion": "O 92%; stretches Zn–O"}], "optical_modes_by_where_symmetry_allows_them": {"Raman and infrared": "7A1 + 7E"}, "mean_electronic_permittivity": 5.27}, "ground_state": {"method": "r²SCAN", "program": "dft", "energy_above_hull_meV_per_atom": 56, "magnetic_order": "none"}, "notes_on_the_results": {"notes": ["In r²SCAN the least direct gap is only 0.59 eV, under our limit of 0.7 eV, below which a response of third order depends strongly on the gap, and may not be converged. So the lines' areas are unsettled, and nothing that rests on them counts as a value.", "Its lines under 50 cm⁻¹ aren't counted among the strongest, in the shares or in the efficiencies. They lie close to the laser's own line, and their areas go nearly as the inverse square of an unsure frequency. As calculated, and in percent of the strongest line above 50 cm⁻¹, the area is 10 at 44 cm⁻¹.", "By the unsettled areas, the line of largest area above 50 cm⁻¹, at 578 cm⁻¹ and of symmetry A1, has an efficiency of 4234 × 10⁻⁹ per cm and steradian, and 68% of the area of all the transverse lines above 50 cm⁻¹. Together, they have 6212 × 10⁻⁹ per cm and steradian.", "In the vibration at 578 cm⁻¹, with the largest move of an atom taken as 0.1 Å, the first-order changes of length include −0.05 to +0.11 Å for Zn–O (1.94 to 2.00 Å long, and changing most at 1.94) and −0.05 to 0.00 Å for Cd–O (2.14 to 2.21 Å long, and changing most at 2.14).", "For the three strongest lines above 50 cm⁻¹ by the unsettled areas, the sites with at least 15% of the kinetic energy are: O4 (75%) in the A1 line at 578 cm⁻¹; O2 (48%) and O3 (44%) in the A1 line at 552 cm⁻¹; Cd (49%) and Zn1 (33%) in the A1 line at 161 cm⁻¹. An element's sites are numbered in the structure's order.", "With a least direct gap of only 0.59 eV in r²SCAN, the Raman strengths are rough, and in our test a gap of 1.2 eV gave ZnO the wrong strongest line. They grow fast as a gap narrows, so any error in the gap shows in them, and a laser of 2.33 eV that is near the real gap, or above it, gives other strengths, by resonance.", "The remaining notes are on the crystal's structure and ground state.", "Another structure of this formula, one from Alexandria in space group Pmn2_1, lies 31 meV per atom below the crystal."]}, "run_times": {"this_property": ["r²SCAN DFPT Γ-point phonons, permittivity and Born charges with their ground state (8 atoms, 484 k-points, 2,800-point k-mesh for the density and further k-points of its own for the field's response): 2.8 min on 16 vCPUs (AMD EPYC).", "r²SCAN DFPT Raman tensors and χ⁽²⁾ with their ground state (8 atoms, 147 k-points, 3,703-point k-mesh for the density and further k-points of its own for the field's response): 17 min on 16 vCPUs (AMD EPYC).", "Together these used 5.3 vCPU-hours."]}}